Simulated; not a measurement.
{"formula": "Na2PaBr6", "space_group": "P-31c", "property": "magnetic ordering temperature, exchange couplings and magnons", "method": {"name": "r²SCAN+rVV10 fit to collinear orders' energies, with a classical Monte Carlo", "program": "The DFT code and UppASD 6.0.2", "known_error": "Our tests had too few crystals with such spins to give its error."}, "notes": ["These values belong to the calculated collinear order, which may well not be the real one, and another order would have others.", "The couplings are from the energies of collinear orders, with the relaxed crystal held. 9 runs were made, in cells of up to 36 atoms. The k-meshes have 8 to 32 points.", "The Curie–Weiss temperature is much rougher than an ordering temperature, and can have the wrong sign where couplings compete.", "With the same couplings, quantum spins S would have mean-field and Curie–Weiss temperatures (S + 1)/S times as large as these classical ones.", "The remaining notes are on the crystal's structure and ground state.", "Few compounds of Pa have been made, so a missing competing phase is likelier than usual.", "A partly filled 5f shell has several states in r²SCAN, and a calculation can end in one that is up to 0.1 eV per atom above the lowest, with another gap and another ranking of the magnetic orders.", "r²SCAN puts the filled 5f levels of protactinium too high and the empty ones too low, so the real gap may be much wider than r²SCAN's, as it was by 1.5 to 2 eV in our tests of three dioxides.", "With spin–orbit coupling a gap in r²SCAN+rVV10 is usually too narrow, so it needn't be nearer the real one than the gap without.", "r²SCAN+rVV10 can choose the wrong magnetic order, or give one to a crystal that really has none."], "caution": "Some of these results are doubtful; see the notes after them.", "values": {"curie_temperature_K": null}, "structure": {"cell": {"a": 7.276, "c": 12.608}, "sites": [["Na", "2a", 0, 0, 0.25], ["Na", "2c", "1/3", "2/3", 0.25], ["Pa", "2d", "2/3", "1/3", 0.25], ["Br", "12i", 0.0153, 0.3477, 0.6238]], "relaxed_in": "r²SCAN+rVV10", "starting_structure": "a guess, made by putting other elements into another crystal's structure, and relaxing or resizing it with learned potentials"}, "ground_state": {"method": "r²SCAN+rVV10", "program": "dft", "energy_above_hull_meV_per_atom": 0, "magnetic_order": "ferromagnetic", "kind_of_order_is_decided_in_this_method": false}, "notes_on_the_results": {"notes": ["Because of the f moments of Pa, none of the figures below is given as a value.", "They are fitted to E = −Σ J e·e over pairs of unit vectors, so a positive J favours parallel spins. There are 2 couplings, out to 7.6 Å, which take in those of longer bonds. The fit misses the energies by 0.00 meV per spin, where those energies span 0.09 meV per spin. The spins are Pa 1.0 μB, by the orders' net moments. Spin–orbit coupling is left out, and the functional describes the f moments of Pa badly, so what follows may be far from the truth.", "The chief couplings in meV, each with the first atom's number of such neighbours: Pa–Pa +0.02 (6 at 7.28 Å), 0.00 (6 at 7.58 Å).", "All of one atom's couplings add up to: Pa +0.10 meV.", "Cooled in UppASD, the model ends in another collinear order, 0.02 meV per spin below this order. That gain is 27.7% of the cooled state's energy. In that state the Pa–Pa pairs at 7.58 Å that are parallel in this order have a mean cosine of −1.00.", "In a classical Monte Carlo (UppASD) the cooled state orders at 0.39 K, against 0.54 K in mean field. That state isn't the collinear order that was calculated. The Curie–Weiss temperature is +0.39 K for these classical spins.", "The remaining notes are on the crystal's structure and ground state.", "The ground state's moments on protactinium are the spins alone, without the orbital moments that spin–orbit coupling brings. The real moments on protactinium, and their order, may be quite different, or they may vanish.", "The magnetic order is undecided, since the lowest states are too close to rank with confidence. The spins lie 7.3 Å or more apart and hardly couple, so they would be paramagnetic at all but the lowest temperatures."]}, "run_times": {"this_property": ["r²SCAN+rVV10 single point, 9 runs (spin-polarised): from 11 s (36 atoms, 8 k-points) to 30 s (36 atoms, 12 k-points) on 16 vCPUs, summing to 2.8 min.", "UppASD, classical Heisenberg Monte Carlo temperature scan with the model's ground state (2 spins and 12 couplings per cell, supercells of some thousands of spins): 30 s on 16 vCPUs (AMD EPYC).", "Together these used 53 vCPU-minutes."]}}